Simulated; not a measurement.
{"formula": "CdTe", "space_group": "F-43m", "property": "the optical frequencies, with the atoms that move in each", "method": {"name": "lattice dynamics at Γ, starting from the crystal as relaxed in optB86b-vdW", "program": "VASP 6.6.1", "run_in": "optB86b-vdW", "as_run": ["VASP calculated the vibrations at Γ from displacements in optB86b-vdW, for the relaxed crystal."], "in_general": "The harmonic frequencies at the zone centre of the primitive cell are calculated in the ground state's own method and magnetic order, for a metal or an insulator. They leave out the longitudinal shift, anharmonicity and the rest of the zone, so they can't show that a crystal is stable. Against 15 or more crystals' measurements, r²SCAN's and HSE06's highest frequency was typically 2 or 3% off, more if soft. Our DFT code gives the force constants, or VASP the forces on displaced atoms, from which our own scripts take them. The scripts impose the crystal's symmetry and the acoustic sum rule, and find the modes."}, "notes": ["VASP calculated the vibrations at Γ from displacements in optB86b-vdW, for the relaxed crystal."], "values": {"lowest_optical_vibration_at_Γ_in_cm⁻¹": 137, "highest_vibration_at_Γ_without_the_longitudinal_shift_in_cm⁻¹": 137}, "structure": {"cell": {"a": 6.546}, "sites": [["Cd", "4a", 0, 0, 0], ["Te", "4c", 0.25, 0.25, 0.25]], "relaxed_in": "optB86b-vdW", "starting_structure": "a measured one from the Crystallography Open Database"}, "notes_on_the_results": {"notes": ["Optical vibrations at Γ in cm⁻¹: 137 (×3). Its kinetic energy is 53% Cd and 47% Te. In a polar crystal these are the transverse frequencies.", "Each element's frequency in cm⁻¹, if one of its atoms moved in every primitive cell, all in step, with the other atoms held, as a root mean square over sites and directions: Cd 100 and Te 94. The root mean square of all the frequencies at Γ, with the three acoustic ones as zero, is 97 cm⁻¹."]}, "run_times": {"this_calculation": ["VASP, optB86b-vdW forces in one displaced cell for Γ phonons, 2 runs (2 atoms, 8×8×8 k-mesh): 32 to 43 s each on 16 vCPUs (AMD EPYC)."]}}